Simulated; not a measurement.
{"formula": "Rb2PdSb2", "space_group": "Cmcm", "property": "spin–orbit splittings at the band edges", "method": {"name": "r²SCAN with spin–orbit coupling", "program": "dft", "known_error": "In our tests on 11 semiconductors with no atom heavier than tellurium, r²SCAN's split-off energies were typically 5% under the measured ones (in Carrier and Wei, arXiv:cond-mat/0403409), while its gaps are usually too narrow, and its spin splittings have had only one test against measurement (Sakano et al., arXiv:1205.3005)."}, "notes": ["The bands, and so the gap, were made self-consistent with spin–orbit coupling, with no atom moved.", "The crystal has an inversion, which with time reversal keeps every level twofold, so no band's spins are split.", "Coordinates of k are in the reciprocal axes of the conventional cell.", "The remaining notes are on the crystal's structure and ground state.", "Without spin–orbit coupling, a narrow gap in r²SCAN+rVV10 of a compound of Sb, Te, Hg or Tl can be too wide as well as too narrow."], "values": {"r²SCAN_gap_without_the_coupling_eV": 0.96, "r²SCAN_gap_with_the_coupling_eV": 0.94, "valence_top_at": "near k = (0, 1, 0.46)", "conduction_bottom_at": "near k = (0.53, 0, 0.31)", "valence_spin_splitting_meV": 0, "valence_spin_splitting_coefficient_α_eV_Å": 0, "conduction_spin_splitting_meV": 0, "conduction_spin_splitting_coefficient_α_eV_Å": 0}, "structure": {"cell": {"a": 7.161, "b": 14.882, "c": 6.51}, "sites": [["Rb", "4c", 0, 0.1972, 0.25], ["Rb", "4c", 0, 0.599, 0.25], ["Pd", "4a", 0, 0, 0], ["Sb", "8g", 0.1959, 0.8939, 0.25]], "relaxed_in": "r²SCAN+rVV10", "starting_structure": "a calculated one, made by putting other elements into a structure from the Materials Project or the Crystallography Open Database and relaxing it with the learned potential PET-OMat"}, "ground_state": {"method": "r²SCAN+rVV10", "program": "dft", "energy_above_hull_meV_per_atom": 0, "magnetic_order": "none"}, "notes_on_the_results": {"notes": ["Without the coupling, neither edge is a threefold level that lies clear of the other bands, so no split-off energy is given."]}, "run_times": {"this_property": ["r²SCAN single point, 2 runs (10 atoms): 14 s (36 k-points) and 22 s (120 k-points) on 4 vCPUs (Intel Xeon).", "r²SCAN single point with band energies, 4 runs (10 atoms, 36 k-points): from 15 s (bands at 10 k-points) to 30 s (bands at 27 k-points) on 4 vCPUs (Intel Xeon), summing to 1.7 min.", "r²SCAN+SOC single point with band energies (10 atoms, 36 k-points, with a search for the band edges over many further k-points): 28 s on 16 vCPUs (Intel Xeon).", "Together these used 17 vCPU-minutes."]}}